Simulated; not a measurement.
{"formula": "Co3(N2H4)2(N3)6", "space_group": "P2_1/c", "property": "effective masses", "method": {"name": "r²SCAN without spin–orbit coupling or phonons, as the bare bands' conductivity masses, averaged over each edge's carriers at 300 K", "program": "The DFT code and BoltzTraP2 26.3.1"}, "notes": ["A carrier's mass is the harmonic mean over directions.", "The distance to the next band is the least at one k-point, among the states within 0.1 eV of the edge.", "A density-of-states mass is that of one band with both spins which would hold as many carriers.", "The moments are held in their order, which a real crystal may have lost at 300 K. Another order, even of nearly the same energy, can halve or double a heavy mass.", "Coordinates of k are in the reciprocal axes of the conventional cell.", "The remaining notes are on the crystal's structure and ground state.", "r²SCAN makes azides too stable beside N₂. So an azide can seem stable though the real one would release energy by giving off N₂.", "r²SCAN can choose the wrong magnetic order, or give one to a crystal that really has none."], "caution": "Some of these results are doubtful; see the notes after them.", "structure": {"cell": {"a": 9.75, "b": 6.999, "c": 13.309, "beta": 128.42}, "sites": [["Co", "2a", 0, 0, 0], ["Co", "4e", 0.2963, 0.0474, 0.9202], ["N", "4e", 0.0443, 0.1426, 0.2247], ["N", "4e", 0.0682, 0.5859, 0.3804], ["N", "4e", 0.1545, 0.1949, 0.3281], ["N", "4e", 0.1833, 0.2244, 0.062], ["N", "4e", 0.2068, 0.6648, 0.6531], ["N", "4e", 0.2172, 0.6878, 0.1987], ["N", "4e", 0.2305, 0.5375, 0.2438], ["N", "4e", 0.3415, 0.153, 0.0877], ["N", "4e", 0.4405, 0.5623, 0.118], ["N", "4e", 0.453, 0.6904, 0.07], ["N", "4e", 0.4666, 0.6784, 0.5191], ["H", "4e", 0.1322, 0.1838, 0.487], ["H", "4e", 0.2143, 0.1928, 0.6372], ["H", "4e", 0.3912, 0.0535, 0.1583], ["H", "4e", 0.4286, 0.2633, 0.1221]], "relaxed_in": "r²SCAN", "starting_structure": "a measured one from the Crystallography Open Database"}, "values": {"electron_mass_mₑ": 11, "electron_masses_by_direction_mₑ": {"along b": 6.6, "at 9° from c": 9.2, "at 9° from the normal to the bc plane": 49}, "electron_density_of_states_mass_mₑ": 4.9, "effective_density_of_conduction_states_at_300_K_per_cm3": 2.8e+20, "conduction_bottom_at": "zone-boundary point k = (0.5, 0, 0)", "distance_to_the_next_conduction_band_of_its_spin_eV": 0.0, "distance_to_the_conduction_bottom_of_the_other_spin_eV": 2.09, "hole_mass_mₑ": 13, "hole_masses_by_direction_mₑ": {"along b": 6.7, "at 7° from the normal to the ab plane": 18, "at 7° from a": 42}, "hole_density_of_states_mass_mₑ": 8.2, "effective_density_of_valence_states_at_300_K_per_cm3": 5.9e+20, "valence_top_at": "zone-boundary point k = (0.5, 0.5, −0.5)", "distance_to_the_next_valence_band_of_its_spin_eV": 0.0, "distance_to_the_valence_top_of_the_other_spin_eV": 0.1}, "ground_state": {"method": "r²SCAN", "program": "dft", "energy_above_hull_meV_per_atom": 368, "magnetic_order": "ferromagnetic"}, "notes_on_the_results": {"notes": ["Two bands of one spin meet at the valence top, to within 5 meV.", "HSE06 puts the conduction bottom at Γ, so the electrons' masses may differ from these.", "HSE06 puts the valence top at zone-boundary point k = (0.5, 0, 0), so the holes' masses may differ from these.", "The gap of these bands, 1.20 eV, is well under HSE06's, 3.36, but HSE06 can overstate the gaps of such compounds, so either may be the nearer.", "The remaining notes are on the crystal's structure and ground state.", "Without a U, the gap in r²SCAN of a compound with moments on an open d shell can be several times too narrow."], "on_the_method": {"known_error": "We have no test on magnets or on bands as narrow as its electrons' and holes', whose masses depend strongly on the functional, and whose real carriers often hop as small polarons."}}, "run_times": {"this_property": ["r²SCAN single point with band energies, 6 runs (66 atoms, 72 k-points, spin-polarised): from 40 s (bands at 1 k-point) to 4.6 min (bands at 320 k-points) on 16 vCPUs (AMD EPYC), summing to 15 min.", "BoltzTraP2, band interpolation and Boltzmann transport (66 atoms, 24 bands, 240 irreducible k-points): 5 s on 4 vCPUs (AMD EPYC).", "Together these used 4.0 vCPU-hours."]}}